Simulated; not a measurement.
{"material": "amorphous Al₄₅Ge₃₉B₁₆ oxide", "family": "silicate glasses and oxynitrides", "design": {"base": "Al", "second": "B", "second_percent": 16, "third": "Ge", "third_percent": 39, "fourth": null, "fourth_percent": 0, "nitrogen": 0}, "nominal_atomic_percent": {"Al": 16.7, "B": 5.94, "Ge": 14.47, "O": 62.89}, "method": "One cell of this glass, which learned potentials quenched from the melt and DFT then relaxed. One cell's values scatter about the glass's. Springs kept the hot anions from pairing. So fast a quench leaves more disorder than a real glass has, and the composition may really crystallise or unmix. VASP then calculated the cells in r²SCAN+rVV10 at one k-point, without spin. A cell counts as relaxed if no force is over 0.15 eV/Å. A learned potential proposes how the ions follow a strain or a field, and directions in which it slides are pinned. That can leave one cell's modulus a fifth too high. The moduli are Voigt's averages, an upper bound. Neighbours are counted within 1.32 times the cation's usual distance to its three nearest anions, and their means are over the cations. The mean bond length averages each kind of bond's median. The formation energy is from the elements' crystals and molecules, whose runs had their own cutoff and k-meshes, with no correction. The electrons' responses are plain r²SCAN's. The spectrum is of independent electrons on a finer mesh, with the empty bands raised by HSE06's shift. Tauc's line is fitted where α is 30,000 to 200,000 per cm, and no gap is given where it ends well below the cells' lowest transitions. The index is at 633 nm, from ε∞ in a finite field, with that spectrum's dispersion.", "check_against_measurements": {"summary": "Against measurements on dense films and bulk glasses of oxides and oxynitrides, this method's mean error, and its root-mean-square error in a change, were: density 1% low and 5% (45 cases); Young's modulus 18% low and 21% (29 cases); index 1% high and 3% (34 cases); dielectric constant κ 3% low and 37% (76 cases); Tauc gap 13% low and 23% (31 cases, and 1 with no value). Over amorphous materials of all sorts, they were 1% high and 2% for 50 bond lengths, and 1% high and 13% for 53 coordination numbers. No formation energy or thermal conductivity was compared.", "properties": {"density": {"bar": "met", "least_change_taken_as_resolved": "12%"}, "Young's modulus": {"bar": "missed, with an error in a change of 21% (23% among films), against a bar of 11% and 64% for predicting no change", "least_change_taken_as_resolved": "26%"}, "refractive index": {"bar": "missed, with an error in a change of 4.1% among films, against a bar of 3.5% and 19% for predicting no change", "least_change_taken_as_resolved": "7%"}, "dielectric constant κ": {"bar": "missed, with an error in a change of 37% (45% among films), against a bar of 15% and 90% for predicting no change", "least_change_taken_as_resolved": "57%"}, "Tauc gap": {"bar": "missed, with an error in a change of 23%, against a bar of 9% and 39% for predicting no change", "least_change_taken_as_resolved": "26%"}, "mean bond length": {"bar": "missed, with an error in a change of 2.7% among films, against a bar of 2% and 22% for predicting no change", "least_change_taken_as_resolved": "4%"}, "mean coordination number": {"bar": "missed, with an error in a change of 13% (15% among films), against a bar of 10% and 69% for predicting no change", "least_change_taken_as_resolved": "17%"}}}, "atoms_in_the_cell": {"Al": 16, "B": 6, "Ge": 14, "O": 61}, "density_g_per_cm3": 3.654, "youngs_modulus_gpa": 114.313, "mean_coordination": 4.306, "mean_bond_length_angstrom": 1.755, "formation_energy_ev_per_atom": -2.447, "bulk_modulus_gpa": 78.953, "shear_modulus_gpa": 45.409, "failures": [], "structure_from_the_learned_potential": {"cubic_cell_side_angstrom": 10.443, "positions_angstrom": {"Al": [[3.057, 10.402, 1.766], [2.876, 5.62, 1.965], [6.854, 2.135, 1.993], [10.32, 9.036, 7.073], [7.901, 2.986, 9.473], [7.917, 8.342, 10.275], [9.785, 0.227, 9.085], [8.354, 4.596, 3.569], [6.188, 9.43, 2.909], [6.729, 0.241, 0.04], [5.148, 4.132, 3.825], [0.565, 5.788, 3.445], [1.994, 3.362, 4.364], [1.451, 8.696, 4.444], [2.062, 9.501, 9.453], [3.203, 6.702, 8.486]], "B": [[3.997, 2.816, 1.642], [6.526, 4.933, 6.056], [7.403, 5.498, 0.28], [9.179, 1.222, 6.392], [3.559, 9.75, 4.034], [7.178, 0.704, 4.815]], "Ge": [[2.149, 5.954, 6.081], [9.359, 4.018, 6.165], [5.689, 6.325, 2.207], [3.307, 3.796, 9.661], [4.603, 1.709, 5.356], [6.295, 7.469, 7.697], [3.86, 8.841, 6.452], [10.075, 2.084, 2.648], [0.603, 2.419, 10.049], [4.448, 8.252, 10.425], [0.076, 9.433, 1.944], [10.197, 6.311, 8.153], [9.967, 6.575, 1.004], [5.463, 1.891, 8.378]], "O": [[3.553, 6.891, 6.679], [5.257, 2.984, 2.276], [6.881, 2.868, 8.066], [7.687, 7.834, 8.616], [8.375, 10.091, 10.017], [0.973, 9.433, 5.878], [1.088, 0.824, 9.523], [6.215, 1.757, 4.638], [0.346, 9.136, 8.784], [3.434, 4.048, 1.041], [1.236, 6.478, 1.791], [6.693, 4.984, 3.199], [0.344, 2.897, 1.263], [7.719, 4.308, 5.493], [6.105, 5.458, 0.684], [9.855, 2.399, 6.59], [7.061, 2.069, 0.258], [4.152, 7.051, 1.313], [2.682, 7.778, 9.774], [1.344, 6.784, 4.752], [3.262, 1.725, 1.661], [9.584, 8.345, 0.895], [6.212, 8.84, 0.353], [8.093, 6.67, 0.551], [4.298, 5.517, 3.1], [6.709, 5.923, 6.961], [1.506, 6.251, 7.734], [0.035, 6.12, 9.851], [6.461, 7.709, 2.859], [4.439, 9.777, 2.897], [3.051, 9.475, 7.824], [2.281, 10.09, 3.458], [9.459, 5.642, 2.489], [6.975, 9.927, 4.389], [9.675, 7.414, 6.944], [3.999, 0.08, 5.229], [3.332, 8.472, 4.734], [5.919, 0.333, 8.912], [3.741, 9.883, 0.142], [8.359, 1.15, 5.332], [9.353, 0.179, 7.292], [1.893, 4.625, 3.172], [9.917, 4.682, 4.603], [1.603, 3.613, 9.321], [0.701, 2.238, 3.98], [5.383, 4.505, 5.526], [1.958, 4.26, 5.887], [4.387, 2.062, 7.009], [4.362, 2.441, 9.649], [9.605, 0.468, 2.21], [1.52, 9.728, 1.024], [0.12, 8.432, 3.332], [5.615, 8.617, 6.551], [4.927, 7.414, 8.874], [8.391, 2.873, 2.824], [3.731, 2.858, 4.338], [9.441, 2.099, 9.347], [8.111, 4.526, 10.168], [3.828, 5.121, 8.793], [6.654, 0.38, 1.893], [9.56, 4.738, 7.708]]}}, "structure_relaxed_by_dft": {"cubic_cell_side_angstrom": 10.42, "positions_angstrom": {"Al": [[3.041, 10.391, 1.757], [2.863, 5.627, 1.969], [6.836, 2.157, 1.964], [10.303, 9.002, 7.053], [7.895, 2.991, 9.417], [7.907, 8.33, 10.268], [9.763, 0.22, 9.06], [8.327, 4.591, 3.58], [6.177, 9.414, 2.88], [6.72, 0.249, 0.039], [5.129, 4.124, 3.828], [0.56, 5.769, 3.447], [1.981, 3.345, 4.354], [1.449, 8.665, 4.435], [2.053, 9.484, 9.437], [3.203, 6.703, 8.465]], "B": [[3.975, 2.822, 1.638], [6.514, 4.898, 6.066], [7.371, 5.486, 0.272], [9.18, 1.207, 6.363], [3.548, 9.722, 4.011], [7.17, 0.701, 4.803]], "Ge": [[2.154, 5.935, 6.07], [9.356, 4.0, 6.16], [5.671, 6.309, 2.22], [3.308, 3.803, 9.634], [4.587, 1.707, 5.359], [6.298, 7.449, 7.684], [3.859, 8.826, 6.427], [10.039, 2.09, 2.637], [0.608, 2.413, 10.012], [4.437, 8.245, 10.408], [0.072, 9.416, 1.949], [10.168, 6.3, 8.143], [9.933, 6.557, 1.012], [5.456, 1.886, 8.361]], "O": [[3.559, 6.88, 6.66], [5.239, 2.984, 2.271], [6.878, 2.855, 8.008], [7.693, 7.814, 8.606], [8.362, 10.073, 10.002], [1.01, 9.399, 5.885], [1.092, 0.813, 9.488], [6.209, 1.765, 4.667], [0.34, 9.097, 8.766], [3.413, 4.06, 1.035], [1.227, 6.478, 1.798], [6.669, 4.981, 3.21], [0.332, 2.906, 1.247], [7.714, 4.291, 5.486], [6.078, 5.435, 0.691], [9.858, 2.38, 6.576], [7.051, 2.08, 0.232], [4.135, 7.04, 1.321], [2.675, 7.762, 9.76], [1.339, 6.768, 4.742], [3.23, 1.736, 1.655], [9.552, 8.329, 0.904], [6.2, 8.833, 0.366], [8.062, 6.658, 0.559], [4.272, 5.507, 3.115], [6.701, 5.888, 6.975], [1.505, 6.251, 7.717], [0.044, 6.097, 9.84], [6.454, 7.696, 2.862], [4.428, 9.764, 2.873], [3.063, 9.446, 7.82], [2.263, 10.068, 3.443], [9.426, 5.629, 2.499], [6.94, 9.906, 4.37], [9.645, 7.385, 6.908], [3.992, 0.068, 5.221], [3.331, 8.438, 4.702], [5.915, 0.323, 8.883], [3.728, 9.88, 0.14], [8.373, 1.133, 5.289], [9.335, 0.16, 7.266], [1.883, 4.609, 3.166], [9.905, 4.665, 4.595], [1.607, 3.606, 9.274], [0.694, 2.218, 3.971], [5.372, 4.461, 5.533], [1.947, 4.239, 5.88], [4.343, 2.043, 7.016], [4.377, 2.452, 9.65], [9.568, 0.475, 2.194], [1.511, 9.705, 1.017], [0.096, 8.422, 3.346], [5.624, 8.596, 6.53], [4.931, 7.394, 8.864], [8.359, 2.876, 2.811], [3.715, 2.844, 4.327], [9.423, 2.088, 9.312], [8.082, 4.526, 10.116], [3.829, 5.116, 8.745], [6.638, 0.405, 1.886], [9.538, 4.716, 7.708]]}}, "run_times": ["melt and quench on the learned potential PET-MAD-S 1.6 (with VASP's single points, to correct its pressure), 6 runs (97 to 100 atoms): 5,701 to 7,486 s each on 4 vCPUs (AMD EPYC).", "r²SCAN+rVV10 relaxation in VASP, 6 runs (97 to 100 atoms): 433 to 2,317 s each on 16 vCPUs (AMD EPYC).", "r²SCAN response to a field in VASP, 4 runs (97 to 100 atoms): 971 to 3,506 s each on 16 vCPUs (AMD EPYC).", "r²SCAN+rVV10 force constants in VASP, 4 runs (97 to 100 atoms): 698 to 1,439 s each on 16 vCPUs (AMD EPYC).", "r²SCAN+rVV10 elastic constants in VASP, 6 runs (97 to 100 atoms): 1,147 to 2,017 s each on 16 vCPUs (AMD EPYC, Intel Xeon).", "HSE06 levels in VASP, 4 runs (97 to 100 atoms): 146 to 198 s each on 16 vCPUs (AMD EPYC).", "r²SCAN optical spectrum in VASP, 4 runs (97 to 100 atoms): 375 to 757 s each on 16 vCPUs (AMD EPYC, Intel Xeon)."]}